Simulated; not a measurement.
{"formula": "KNpH2Br8", "space_group": "P-1", "property": "band gap", "method": {"name": "HSE06, without phonons or spin–orbit coupling", "program": "dft", "known_error": "We have no test on such magnets, and in our tests on four magnetic dioxides of actinides HSE06 missed the measured gap by 0.3 eV on average."}, "notes": ["Whether the gap is direct is judged in the zone of the magnetic cell, which is twice as large as the crystal's primitive cell and folds its bands.", "Spin–orbit coupling, which is left out, splits a partly filled f shell, and may change this gap markedly.", "The remaining notes are on the crystal's structure and ground state.", "A partly filled 5f shell has several states in r²SCAN, and a calculation can end in one that is up to 0.1 eV per atom above the lowest, with another gap and another ranking of the magnetic orders.", "The ground state's moments on neptunium are the spins alone, without the orbital moments that spin–orbit coupling brings. The real moments on neptunium, and their order, may be quite different, or they may vanish.", "r²SCAN puts the filled 5f levels of neptunium too high and the empty ones too low, so the real gap may be much wider than r²SCAN's, as it was by 1.5 to 2 eV in our tests of three dioxides.", "r²SCAN+rVV10 can choose the wrong magnetic order, or give one to a crystal that really has none."], "caution": "The crystal's structure or ground state is in some doubt; see the notes after the results.", "structure": {"cell": {"a": 6.666, "b": 7.026, "c": 9.163, "alpha": 113.66, "beta": 94.06, "gamma": 102.55}, "sites": [["K", "1a", 0, 0, 0], ["Np", "1b", 0, 0, 0.5], ["H", "2i", 0.4594, 0.536, 0.8018], ["Br", "2i", 0.0624, 0.7158, 0.2166], ["Br", "2i", 0.1442, 0.787, 0.651], ["Br", "2i", 0.3849, 0.2535, 0.5463], ["Br", "2i", 0.5077, 0.7322, 0.9509]], "relaxed_in": "r²SCAN+rVV10", "starting_structure": "a calculated one from the Alexandria database"}, "values": {"band_gap_eV": 1.94, "gap_type": "direct", "least_direct_gap_eV": 1.94, "band_gap_with_spin_orbit_eV": null}, "ground_state": {"method": "r²SCAN+rVV10", "program": "dft", "energy_above_hull_meV_per_atom": 41, "band_gap_eV": 0.87, "band_gap_with_spin_orbit_eV": 0.76, "magnetic_order": "ferrimagnetic"}, "notes_on_the_results": {"notes": ["Both edges belong to the spin of the positive moments.", "HSE06 with spin–orbit coupling isn't set up here for magnets. The change that the coupling makes in r²SCAN+rVV10 would leave a gap of 1.83 eV, but what it does to this partly filled shell there needn't hold in HSE06.", "The remaining notes are on the crystal's structure and ground state.", "Its opposed Np moments are equal, as in an antiferromagnet, and it counts as ferrimagnetic only because the cell that was calculated lacks the symmetry that relates their sites in the structure that is given.", "In its magnetic order, a distortion shifts atoms by up to 0.02 Å, which is averaged out in the structure that is given."]}, "run_times": {"this_property": ["HSE06 single point with band energies, 2 runs (24 atoms, 12 k-points, bands at 7 k-points, spin-polarised): 21 to 29 min each on 32 vCPUs (Intel Xeon).", "PBEsol+U single point, 2 runs (24 atoms, 4 k-points, spin-polarised): 37 s to 6.5 min each on 4 vCPUs (Intel Xeon).", "PBEsol+U search for the lowest filling of the orbitals (24 atoms, 4 k-points, spin-polarised, light settings): 7.2 min on 4 vCPUs (Intel Xeon).", "Together these used 27 vCPU-hours."]}}